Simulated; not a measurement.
{"formula": "Y6MnGa2", "space_group": "P-62m", "property": "orbital make-up of the electronic states", "method": {"name": "r²SCAN, with Löwdin's projections of the states", "program": "our DFT code", "known_error": "In our tests on 61 crystals, our DFT code and VASP agreed within 0.05 eV on a centre and 1 point on a share nine times in ten, but another choice of orbitals often changes a share by 10 to 60% of itself, and typically moves a centre by 0.1 eV, or by 0.3 for an early metal's d and 0.7 for a metal's p."}, "notes": ["Our DFT code projects the states on free atoms' orbitals, made orthogonal by Löwdin's method, and our own script averages over energy, so counts and shares are approximate.", "A shell's centre is the mean energy of the middle 80% of its filled states, over all its element's atoms, and its marks are the means around their 10% and 90% points. Its count includes its share of the bonds, so a formally empty shell has one too.", "Energies are from the Fermi level, and states are counted down to −12 eV, or −17 for Y 4d, Ga 4s and Ga 4p. A shell may have gaps between its marks, so its centre is a mean and needn't be a level. Weight in a distant band can pull a mark far out, and the centre too.", "Densities of states are of both spins, and are converged to about 5%, except beside narrow peaks and in dips. Those at the Fermi level are averaged over about 0.1 eV, so beside a steep edge they take in its tail.", "The rest of the states lies in shells that aren't named, such as most elements' outer s, or in no orbital, as between the atoms. Most metals' empty p shells aren't projected on, so their neighbours' counts and shares take in part of that weight.", "The d shell of Y is wide enough to take in part of the neighbours' states, so its weight in the filled states and at the Fermi level can be too high.", "The remaining notes are on the crystal's structure and ground state.", "r²SCAN can give a metal moments that are too large, or that the real one lacks, and can choose the wrong order."], "structure": {"cell": {"a": 8.398, "c": 3.964}, "sites": [["Y", "3f", 0.4039, 0, 0], ["Y", "3g", 0.7406, 0, 0.5], ["Mn", "1a", 0, 0, 0], ["Ga", "2d", "1/3", "2/3", 0.5]], "relaxed_in": "r²SCAN", "starting_structure": "a calculated one from the Alexandria database"}, "values": {"filled_shells": {"Y 4d": {"electrons_per_atom": 2.0, "centre_eV": -1.23, "lower_mark_eV": -3.8, "upper_mark_eV": -0.2}, "Mn 3d": {"electrons_per_atom": 5.5, "centre_eV": -3.27, "lower_mark_eV": -3.6, "upper_mark_eV": -1.3}, "Ga 4s": {"electrons_per_atom": 1.2, "centre_eV": -5.93, "lower_mark_eV": -6.6, "upper_mark_eV": -3.9}, "Ga 4p": {"electrons_per_atom": 2.6, "centre_eV": -1.35, "lower_mark_eV": -2.9, "upper_mark_eV": -0.4}}, "states_at_the_fermi_level_per_eV_per_atom": 0.7, "mean_states_per_eV_per_atom_in_ranges_from_the_fermi_level": {"−1.5 to 0 eV": 0.97, "−0.3 to 0 eV": 0.96, "0 to 0.3 eV": 0.71, "0 to 1.5 eV": 1.01}, "shares_at_the_fermi_level_percent": {"Y 4d": 70, "Ga 4p": 13, "Mn 3d": 8, "Ga 4s": 1, "the rest": 8}, "states_at_the_fermi_level_per_eV_per_atom_of_its_element": {"Y 4d": 0.73, "Mn 3d": 0.5, "Ga 4s": 0.018, "Ga 4p": 0.41}}, "ground_state": {"method": "r²SCAN", "program": "our DFT code", "energy_above_hull_meV_per_atom": 61, "magnetic_order": "ferrimagnetic"}, "notes_on_the_results": {"notes": ["Within 1.5 eV of the Fermi level the density of states, per eV and atom and averaged over about 0.1 eV, is highest (1.47) at +1.05 eV. Within 1.5 eV of the Fermi level it is lowest (0.56) at −1.20 eV."]}, "run_times": {"this_property": ["Our DFT code, r²SCAN single point with density of states (9 atoms, 225 k-points, 1,377-point k-mesh for the density of states, spin-polarised): 48 s on 16 vCPUs (AMD EPYC)."]}}